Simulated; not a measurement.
{"formula": "GdPoAt", "space_group": "Pmmn", "property": "electric field gradients and quadrupole couplings", "method": {"name": "r²SCAN+rVV10", "program": "dft", "known_error": "In our tests on 74 crystals, none a known magnet or with a U, 83 quadrupole couplings lay typically 10% from the measured ones, but small ones can be far off, and in four salts with nearly degenerate d orbitals Fe's Mössbauer splittings were mostly 1.6 to 3 times too large."}, "notes": ["The gradients are for atoms at rest. Vzz is the tensor's principal value of largest size. A coupling is the size of eQVzz/h, for the isotope's tabulated quadrupole moment Q (Stone, IAEA, INDC(NDS)-0833, 2021).", "Spin–orbit coupling is left out, which can move the gradients at and beside Gd, Po and At. In our tests it moved some heavy elements' by next to nothing, and Bi's in Bi₂Se₃ by over half.", "The gradient at Gd is less sure than the known error says: in our tests on three metals, Gd's was 0.4 to 1.6 times the measured one.", "We haven't compared a gradient at Po and At with measurement, so the known error doesn't cover it.", "The gradients are those of the magnetic state, whose order, uneven filling of the orbitals or slight distortion can give a site a gradient or an asymmetry that the structure's symmetry forbids. Where it makes a site's atoms differ, the largest is given. An NQR line leaves out the hyperfine field of that order, which would split it.", "The remaining notes are on the crystal's structure and ground state.", "Nearly all the compounds of At and Po from which the hull is built are copies of like elements' compounds, so a missing competing phase is likelier than usual.", "Spin–orbit coupling, left out unless a result names it, is strong in At. In our r²SCAN tests it raised four astatides' formation energies by 0.2 eV per At atom, lowered KAtF₄'s by as much, and narrowed the astatides' gaps by up to 0.9 eV.", "The ground state's band edges weren't searched for again with spin–orbit coupling, so its gap with that may be too wide. The ground state's two gaps alone don't show whether spin–orbit coupling has inverted the bands.", "Without spin–orbit coupling, the gap in r²SCAN+rVV10 of a compound of Pb, Bi or Po can be far wider than the real one, as it is in PbTe and Bi₂Te₃.", "With spin–orbit coupling a gap in r²SCAN+rVV10 is usually too narrow, unless the bands are inverted, so it needn't be nearer the real one than the gap without.", "r²SCAN+rVV10 can choose the wrong magnetic order, or give one to a crystal that really has none."], "caution": "Some of these results are doubtful; see the notes after them.", "values": {"sites": {"Gd": {"Vzz_1e21_V_per_m2": 4.08, "asymmetry": 0.22, "Vzz_axis": "along b (towards a neighbouring Po)", "isotope": "155Gd", "quadrupole_coupling_size_MHz": 125, "highest_NQR_line_MHz": 63.1}, "Po": {"Vzz_1e21_V_per_m2": 5.06, "asymmetry": 1.0}, "At": {"Vzz_1e21_V_per_m2": -31.4, "asymmetry": 0.02}}}, "structure": {"origin_choice": 2, "cell": {"a": 4.435, "b": 6.303, "c": 8.859}, "sites": [["Gd", "2a", 0.25, 0.25, 0.1311], ["Po", "2b", 0.25, 0.75, 0.1269], ["At", "2b", 0.25, 0.75, 0.6157]], "relaxed_in": "r²SCAN+rVV10", "starting_structure": "a guess, made by putting other elements into another crystal's structure, with its cell estimated from like compounds, by learned potentials and a fit to DFT's volumes"}, "ground_state": {"method": "r²SCAN+rVV10", "program": "dft", "energy_above_hull_meV_per_atom": 5, "magnetic_order": "antiferromagnetic"}, "notes_on_the_results": {"notes": ["Where the asymmetry is near 1, Vzz's sign and axis say little.", "The remaining notes are on the crystal's structure and ground state.", "The crystal's relaxation moved far from the starting structure."]}, "run_times": {"this_property": ["r²SCAN+rVV10 single point with electric field gradients (12 atoms, 72 k-points, spin-polarised): 94 s on 16 vCPUs (Intel Xeon)."]}}